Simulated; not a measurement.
{"material": "IrSn on GaN(0001)", "family": "contacts to nitride semiconductors", "design": {"semiconductor": "GaN", "face": "(0001)", "contact": "IrSn"}, "name": "IrSn on GaN(0001)", "semiconductor": "GaN", "semiconductor_face": "(0001)", "contact": "IrSn", "contact_structure": "relaxed from COD 1522618", "contact_space_group": "P6_3/mmc", "spin": "none, so any magnetic order is left out", "terminating_element": null, "segregated_element": null, "method": "Periodic cells of alternating semiconductor and contact, each with two interfaces and its own orientation of the contact, which takes the strain. The learned potential PET-MAD chose each cell's endings and arrangement. Our DFT code then relaxed all but the semiconductor's middle in r²SCAN (PAW, 480 eV). A barrier joins r²SCAN's Fermi level to the bulk's HSE06 band edges through the electrostatic potential in that middle, with spin–orbit coupling in the valence edge. It is the named face's, and the interface energy is the mean of that face's and the opposite one's. The interface energy is against the bulk semiconductor and the strained contact, whose strain energy is the learned potential's, at the chemical potentials given, which are in the middle of any range that is left free, and against the pure element for any added atoms. That with no reservoir has each cell at the potentials that favour it least, of those that the two crystals allow. A relaxation has settled once its forces are under 0.12 eV/Å and the next step promises under 0.03 eV, or once they are under 0.35 eV/Å and two steps have gained under 0.03 eV.", "check_against_measurements": {"summary": "This method failed its comparison with measurements on such contacts. Against published electron barriers of 13 contacts on GaN and AlN, it was 1.16 eV off (root mean square), though studies of n-type and p-type layers differ by more than that among themselves. Within one study, the difference between two contacts was 1.00 eV off, which is worse than the 0.42 eV of predicting none. AlGaN₂, BN, most compounds and interface energies are unchecked. That comparison came before the search was made to favour stoichiometric faces, and a rerun of most of its cases was still worse than predicting none. The calculated gaps of GaN and AlN are 3.15 and 5.61 eV, against a measured 3.43 (Liu et al., MRS Proceedings) and 6.02 (Physical Review B 82, 075208, 2010). So these values are this method's, and aren't known to be a real contact's.", "properties": {}}, "notes": ["on this polar face the barrier is rough, as the potential's slope in the semiconductor's middle is followed in a straight line to the face", "every interface is clean and at 0 K; the search lets the outer 3 to 4 Å of each crystal mix, which for a reactive metal can take up most or all of the contact, as that may be only 11 Å thick", "the search is short and can miss the lowest arrangement, and the barriers have no image lowering or band bending", "the k-mesh is shifted to leave out the zone's centre, so states at a band's very edge aren't sampled; a negative barrier means that the Fermi level lies in the band, and its size is rough", "VASP supplied the band edges' small steps from the k-mesh to the true extrema, and the spin–orbit shift", "in choosing the cells, any more or less N than a stoichiometric face has was priced at whichever end of the semiconductor's range of chemical potentials favours it least", "the search could add or remove outer atoms, so the element that meets the contact needn't be the one that usually ends this face"], "electron_barrier_eV": 0.97, "hole_barrier_eV": 2.18, "hse06_band_gap_eV": 3.15, "interface_energy_J_per_m2": 1.43, "interface_energy_with_no_reservoir_J_per_m2": 1.63, "values_are": "means over the cells", "cells_without_a_result": 0, "barrier_standard_error_eV": 0.25, "barrier_standard_error_is": "from these cells' scatter", "chemical_potentials_against_the_elements_eV": {"Ga": -0.65, "N": -0.65, "Ir": -0.32, "Sn": -0.32}, "cells": [{"contact_face": "(10-10)", "contact_strains_percent": [6.6, -2.0], "area_angstrom2": 70.4, "formula": "Ga72Ir24N72Sn27", "electron_barrier_eV": 1.22, "hole_barrier_eV": 1.93, "interface_energy_J_per_m2": 1.6, "rough_electron_barrier_at_the_opposite_face_eV": 1.76, "k_mesh": [6, 2, 1], "largest_force_eV_per_angstrom": 0.104, "relaxation_settled": true, "thickest_mixed_layer_angstrom": 0.0, "contact_atoms": 51, "contact_atoms_over_3.6_angstrom_from_the_semiconductors": 36, "structure_from_the_learned_potential": {"lattice_angstrom": [[0.0, 5.523, 0.0], [-12.754, 0.0, 0.0], [-1.17, -2.307, 38.017]], "species": ["Ir", "Ir", "Ir", "Ir", "Ir", "Ir", "Sn", "Sn", "Sn", "Sn", "Sn", "Sn", "N", "N", "N", "N", "N", "N", "N", "N", "Ga", "Ga", "Ga", "Ga", "Ga", "Ga", "Ga", "Ga", "N", "N", "N", "N", "N", "N", "N", "N", "Ga", "Ga", "Ga", "Ga", "Ga", "Ga", "Ga", "Ga", "N", "N", "N", "N", "N", "N", "N", "N", "Ga", "Ga", "Ga", "Ga", "Ga", "Ga", "Ga", "Ga", "N", "N", "N", "N", "N", "N", "N", "N", "Ga", "Ga", "Ga", "Ga", "Ga", "Ga", "Ga", "Ga", "N", "N", "N", "N", "N", "N", "N", "N", "Ga", "Ga", "Ga", "Ga", "Ga", "Ga", "Ga", "Ga", "N", "N", "N", "N", "N", "N", "N", "N", "Ga", "Ga", "Ga", "Ga", "Ga", "Ga", "Ga", "Ga", "N", "N", "N", "N", "N", "N", "N", "N", "Ga", "Ga", "Ga", "Ga", "Ga", "Ga", "Ga", "Ga", "N", "N", "N", "N", "N", "N", "N", "Ga", "N", "Ga", "Ga", "Ga", "Ga", "Ga", "Ga", "Ga", "N", "Ga", "N", "N", "N", "N", "N", "N", "Ga", "Ga", "N", "Ga", "Ga", "Ga", "Ga", "Ga", "Sn", "Sn", "Sn", "Ir", "Ir", "Ir", "Ir", "Ir", "Ir", "Sn", "Sn", "Sn", "Sn", "Sn", "Sn", "Ir", "Ir", "Ir", "Ir", "Ir", "Ir", "Sn", "Sn", "Sn", "Sn", "Sn", "Sn", "Ir", "Ir", "Ir", "Ir", "Ir", "Ir", "Sn", "Sn", "Sn", "Sn", "Sn", "Sn"], "cartesian_positions_angstrom": [[-4.171, 1.37, -14.648], [-8.565, 1.374, -14.664], [-4.18, 4.188, -14.616], [-8.542, 4.182, -14.639], [0.006, 4.305, -14.262], [-0.002, 1.315, -14.25], [-6.37, 0.016, -13.666], [-10.384, 0.025, -13.175], [-2.351, 0.03, -13.151], [-7.788, 2.748, -12.65], [-4.958, 2.748, -12.638], [-0.002, 2.84, -12.197], [-3.079, 5.52, -10.873], [-9.666, 5.519, -10.879], [-11.299, 2.758, -10.631], [-1.45, 2.758, -10.625], [-6.373, 0.022, -10.851], [-8.029, 2.759, -10.596], [-4.717, 2.759, -10.588], [0.003, 5.522, -10.547], [-9.679, 1.813, -10.133], [-3.069, 1.814, -10.125], [-4.745, 4.69, -10.165], [-8.0, 4.688, -10.168], [-11.192, 4.611, -10.026], [-1.552, 4.611, -10.019], [-6.375, 1.795, -10.034], [0.004, 1.704, -9.77], [-9.586, 1.832, -8.154], [-3.163, 1.832, -8.149], [-4.772, 4.633, -8.18], [-7.977, 4.633, -8.182], [-11.137, 4.589, -8.06], [-6.375, 1.847, -8.108], [-1.611, 4.59, -8.055], [-12.751, 1.827, -7.898], [-4.762, 2.78, -7.522], [-7.988, 2.78, -7.523], [-3.193, 0.009, -7.463], [-9.556, 0.009, -7.466], [-6.375, 5.52, -7.494], [0.004, 5.472, -7.401], [-11.13, 2.764, -7.411], [-1.618, 2.764, -7.409], [-9.554, 0.006, -5.512], [-11.142, 2.76, -5.473], [-6.376, -0.003, -5.535], [-7.97, 2.768, -5.551], [-3.198, 0.005, -5.51], [-4.782, 2.768, -5.55], [0.002, -0.018, -5.464], [-1.608, 2.76, -5.472], [-11.146, 4.603, -4.855], [0.002, 1.838, -4.865], [-7.965, 4.6, -4.876], [-9.548, 1.843, -4.865], [-4.786, 4.601, -4.876], [-6.376, 1.846, -4.894], [-1.604, 4.603, -4.855], [-3.203, 1.843, -4.864], [-11.16, 4.602, -2.917], [0.0, 1.841, -2.917], [-7.971, 4.602, -2.917], [-9.565, 1.841, -2.917], [-4.783, 4.602, -2.917], [-6.377, 1.841, -2.917], [-1.594, 4.602, -2.917], [-3.188, 1.841, -2.917], [-9.565, 0.0, -2.277], [-11.16, 2.761, -2.277], [-6.377, 0.0, -2.277], [-7.971, 2.761, -2.277], [-3.188, 0.0, -2.277], [-4.783, 2.761, -2.277], [0.0, 0.0, -2.277], [-1.594, 2.761, -2.277], [-9.565, 0.0, -0.32], [-11.16, 2.761, -0.32], [-6.377, 0.0, -0.32], [-7.971, 2.761, -0.32], [-3.188, 0.0, -0.32], [-4.783, 2.761, -0.32], [0.0, 0.0, -0.32], [-1.594, 2.761, -0.32], [-11.16, 4.602, 0.32], [0.0, 1.841, 0.32], [-7.971, 4.602, 0.32], [-9.565, 1.841, 0.32], [-4.783, 4.602, 0.32], [-6.377, 1.841, 0.32], [-1.594, 4.602, 0.32], [-3.188, 1.841, 0.32], [-11.16, 4.602, 2.277], [0.0, 1.841, 2.277], [-7.971, 4.602, 2.277], [-9.565, 1.841, 2.277], [-4.783, 4.602, 2.277], [-6.377, 1.841, 2.277], [-1.594, 4.602, 2.277], [-3.188, 1.841, 2.277], [-9.565, 0.0, 2.917], [-11.16, 2.761, 2.917], [-6.377, 0.0, 2.917], [-7.971, 2.761, 2.917], [-3.188, 0.0, 2.917], [-4.783, 2.761, 2.917], [0.0, 0.0, 2.917], [-1.594, 2.761, 2.917], [-9.566, -0.001, 4.877], [-11.161, 2.761, 4.884], [-6.378, -0.001, 4.875], [-7.972, 2.761, 4.884], [-3.19, -0.001, 4.88], [-4.786, 2.761, 4.872], [-0.001, -0.001, 4.875], [-1.594, 2.761, 4.872], [-11.161, 4.607, 5.502], [-0.005, 1.837, 5.503], [-7.971, 4.607, 5.503], [-9.566, 1.836, 5.507], [-4.787, 4.598, 5.506], [-6.373, 1.837, 5.504], [-1.592, 4.599, 5.505], [-3.19, 1.848, 5.496], [-3.191, 1.86, 7.453], [-6.374, 1.833, 7.467], [-0.007, 1.834, 7.467], [-7.97, 4.613, 7.47], [-11.165, 4.613, 7.47], [-1.592, 4.594, 7.466], [-4.79, 4.593, 7.467], [-9.568, 5.501, 8.11], [-9.567, 1.83, 7.483], [-3.191, 0.018, 8.039], [-11.173, 2.771, 8.05], [-7.962, 2.772, 8.052], [-4.786, 2.753, 8.105], [-1.596, 2.753, 8.102], [-6.37, -0.001, 8.111], [-0.011, -0.001, 8.108], [-3.193, 0.044, 9.967], [-9.57, 1.868, 10.522], [-7.984, 2.783, 10.013], [-11.155, 2.783, 10.012], [-4.809, 2.732, 10.086], [-1.577, 2.732, 10.083], [-6.348, -0.009, 10.084], [-0.037, 5.513, 10.081], [-4.688, 4.565, 10.651], [-1.698, 4.565, 10.646], [-9.569, -0.035, 10.12], [-12.697, 1.864, 10.739], [-6.443, 1.864, 10.745], [-3.193, 1.852, 10.792], [-7.906, 4.57, 10.806], [-11.232, 4.57, 10.804], [-9.568, 0.54, 12.96], [-5.312, 0.403, 13.034], [-1.061, 0.391, 13.028], [-3.188, 4.408, 13.018], [-7.355, 1.96, 13.231], [-11.782, 1.958, 13.231], [-3.177, 1.848, 13.359], [-7.524, 4.534, 13.356], [-11.614, 4.534, 13.352], [-9.576, 3.214, 14.54], [-5.281, 3.207, 14.484], [-1.078, 3.203, 14.527], [-3.161, 0.479, 15.765], [-7.455, 0.518, 15.751], [-11.704, 0.524, 15.747], [-5.289, 1.866, 16.798], [-9.585, 1.864, 16.835], [-1.058, 1.866, 16.859], [-5.3, 4.638, 16.729], [-9.604, 4.641, 16.794], [-1.053, 4.629, 16.789], [-3.18, 3.269, 17.883], [-7.434, 3.266, 17.68], [-11.709, 3.256, 17.929], [-5.232, 0.454, 19.091], [-9.654, 0.454, 19.136], [-1.042, 0.445, 19.166], [-7.436, 1.841, 19.94], [-11.707, 1.844, 20.265], [-3.161, 1.839, 20.206], [-7.425, 4.615, 19.979], [-11.71, 4.613, 20.295], [-3.174, 4.619, 20.237], [-5.352, 3.21, 21.031], [-9.501, 3.218, 21.022], [-1.082, 3.23, 21.291], [-7.52, 0.485, 22.255], [-11.934, 0.489, 22.62], [-3.147, 0.493, 22.589]]}, "structure_relaxed_in_r2scan": {"lattice_angstrom": [[0.0, 5.523, 0.0], [-12.754, 0.0, 0.0], [-1.073, -2.351, 38.101]], "species": ["Ir", "Ir", "Ir", "Ir", "Ir", "Ir", "Sn", "Sn", "Sn", "Sn", "Sn", "Sn", "N", "N", "N", "N", "N", "N", "N", "N", "Ga", "Ga", "Ga", "Ga", "Ga", "Ga", "Ga", "Ga", "N", "N", "N", "N", "N", "N", "N", "N", "Ga", "Ga", "Ga", "Ga", "Ga", "Ga", "Ga", "Ga", "N", "N", "N", "N", "N", "N", "N", "N", "Ga", "Ga", "Ga", "Ga", "Ga", "Ga", "Ga", "Ga", "N", "N", "N", "N", "N", "N", "N", "N", "Ga", "Ga", "Ga", "Ga", "Ga", "Ga", "Ga", "Ga", "N", "N", "N", "N", "N", "N", "N", "N", "Ga", "Ga", "Ga", "Ga", "Ga", "Ga", "Ga", "Ga", "N", "N", "N", "N", "N", "N", "N", "N", "Ga", "Ga", "Ga", "Ga", "Ga", "Ga", "Ga", "Ga", "N", "N", "N", "N", "N", "N", "N", "N", "Ga", "Ga", "Ga", "Ga", "Ga", "Ga", "Ga", "Ga", "N", "N", "N", "N", "N", "N", "N", "Ga", "N", "Ga", "Ga", "Ga", "Ga", "Ga", "Ga", "Ga", "N", "Ga", "N", "N", "N", "N", "N", "N", "Ga", "Ga", "N", "Ga", "Ga", "Ga", "Ga", "Ga", "Sn", "Sn", "Sn", "Ir", "Ir", "Ir", "Ir", "Ir", "Ir", "Sn", "Sn", "Sn", "Sn", "Sn", "Sn", "Ir", "Ir", "Ir", "Ir", "Ir", "Ir", "Sn", "Sn", "Sn", "Sn", "Sn", "Sn", "Ir", "Ir", "Ir", "Ir", "Ir", "Ir", "Sn", "Sn", "Sn", "Sn", "Sn", "Sn"], "cartesian_positions_angstrom": [[-4.122, 1.411, -14.665], [-8.625, 1.414, -14.642], [-4.226, 4.214, -14.596], [-8.528, 4.204, -14.608], [0.006, 4.352, -14.25], [-0.014, 1.332, -14.274], [-6.38, 0.06, -13.711], [-10.39, 0.03, -13.18], [-2.358, 0.034, -13.18], [-7.779, 2.754, -12.636], [-4.971, 2.739, -12.642], [0.001, 2.846, -12.212], [-3.081, 5.518, -10.864], [-9.67, 5.516, -10.862], [-11.304, 2.755, -10.633], [-1.446, 2.757, -10.632], [-6.377, 0.016, -10.813], [-8.037, 2.757, -10.585], [-4.712, 2.757, -10.589], [0.001, 5.518, -10.536], [-9.684, 1.806, -10.135], [-3.066, 1.808, -10.135], [-4.745, 4.687, -10.169], [-8.006, 4.688, -10.164], [-11.193, 4.609, -10.023], [-1.558, 4.61, -10.023], [-6.374, 1.794, -10.036], [0.001, 1.705, -9.778], [-9.589, 1.83, -8.147], [-3.162, 1.83, -8.147], [-4.771, 4.629, -8.171], [-7.981, 4.629, -8.168], [-11.14, 4.586, -8.049], [-6.375, 1.847, -8.105], [-1.612, 4.586, -8.049], [-12.752, 1.825, -7.899], [-4.762, 2.777, -7.529], [-7.99, 2.776, -7.529], [-3.194, 0.006, -7.466], [-9.558, 0.006, -7.466], [-6.375, 5.516, -7.501], [0.001, 5.47, -7.407], [-11.133, 2.76, -7.413], [-1.618, 2.76, -7.413], [-9.555, 0.004, -5.506], [-11.145, 2.757, -5.469], [-6.376, -0.003, -5.533], [-7.972, 2.767, -5.547], [-3.197, 0.004, -5.507], [-4.78, 2.767, -5.547], [0.001, -0.021, -5.463], [-1.608, 2.757, -5.47], [-11.147, 4.601, -4.861], [0.001, 1.835, -4.87], [-7.965, 4.6, -4.882], [-9.549, 1.841, -4.869], [-4.787, 4.6, -4.882], [-6.376, 1.845, -4.901], [-1.605, 4.601, -4.861], [-3.203, 1.841, -4.869], [-11.16, 4.602, -2.917], [0.0, 1.841, -2.917], [-7.971, 4.602, -2.917], [-9.565, 1.841, -2.917], [-4.783, 4.602, -2.917], [-6.377, 1.841, -2.917], [-1.594, 4.602, -2.917], [-3.188, 1.841, -2.917], [-9.565, 0.0, -2.277], [-11.16, 2.761, -2.277], [-6.377, 0.0, -2.277], [-7.971, 2.761, -2.277], [-3.188, 0.0, -2.277], [-4.783, 2.761, -2.277], [0.0, 0.0, -2.277], [-1.594, 2.761, -2.277], [-9.565, 0.0, -0.32], [-11.16, 2.761, -0.32], [-6.377, 0.0, -0.32], [-7.971, 2.761, -0.32], [-3.188, 0.0, -0.32], [-4.783, 2.761, -0.32], [0.0, 0.0, -0.32], [-1.594, 2.761, -0.32], [-11.16, 4.602, 0.32], [0.0, 1.841, 0.32], [-7.971, 4.602, 0.32], [-9.565, 1.841, 0.32], [-4.783, 4.602, 0.32], [-6.377, 1.841, 0.32], [-1.594, 4.602, 0.32], [-3.188, 1.841, 0.32], [-11.16, 4.602, 2.277], [0.0, 1.841, 2.277], [-7.971, 4.602, 2.277], [-9.565, 1.841, 2.277], [-4.783, 4.602, 2.277], [-6.377, 1.841, 2.277], [-1.594, 4.602, 2.277], [-3.188, 1.841, 2.277], [-9.565, 0.0, 2.917], [-11.16, 2.761, 2.917], [-6.377, 0.0, 2.917], [-7.971, 2.761, 2.917], [-3.188, 0.0, 2.917], [-4.783, 2.761, 2.917], [0.0, 0.0, 2.917], [-1.594, 2.761, 2.917], [-9.566, 0.004, 4.87], [-11.159, 2.766, 4.878], [-6.379, 0.004, 4.868], [-7.974, 2.767, 4.878], [-3.19, 0.006, 4.874], [-4.789, 2.768, 4.864], [-0.001, 0.004, 4.867], [-1.592, 2.768, 4.864], [-11.162, 4.614, 5.508], [-0.006, 1.842, 5.504], [-7.971, 4.614, 5.509], [-9.566, 1.839, 5.512], [-4.789, 4.605, 5.51], [-6.375, 1.842, 5.506], [-1.592, 4.606, 5.508], [-3.19, 1.858, 5.494], [-3.192, 1.881, 7.435], [-6.375, 1.842, 7.458], [-0.008, 1.843, 7.455], [-7.97, 4.622, 7.466], [-11.166, 4.623, 7.464], [-1.591, 4.608, 7.459], [-4.793, 4.608, 7.461], [-9.568, 5.504, 8.131], [-9.567, 1.833, 7.476], [-3.192, 0.041, 8.043], [-11.175, 2.778, 8.059], [-7.961, 2.778, 8.064], [-4.789, 2.763, 8.114], [-1.595, 2.763, 8.111], [-6.372, 0.011, 8.131], [-0.011, 0.011, 8.127], [-3.193, 0.1, 9.952], [-9.572, 1.873, 10.523], [-7.983, 2.79, 10.008], [-11.157, 2.79, 10.0], [-4.817, 2.754, 10.075], [-1.57, 2.754, 10.07], [-6.348, 0.009, 10.096], [-0.037, 5.531, 10.091], [-4.668, 4.588, 10.647], [-1.716, 4.587, 10.642], [-9.569, -0.038, 10.132], [-12.695, 1.881, 10.772], [-6.444, 1.881, 10.779], [-3.193, 1.909, 10.838], [-7.895, 4.567, 10.837], [-11.244, 4.566, 10.831], [-9.574, 0.542, 12.963], [-5.304, 0.339, 13.04], [-1.076, 0.335, 13.03], [-3.193, 4.316, 12.945], [-7.329, 1.931, 13.267], [-11.811, 1.937, 13.251], [-3.184, 1.784, 13.416], [-7.539, 4.513, 13.387], [-11.607, 4.506, 13.376], [-9.575, 3.184, 14.539], [-5.28, 3.188, 14.511], [-1.094, 3.186, 14.535], [-3.193, 0.457, 15.798], [-7.453, 0.478, 15.771], [-11.691, 0.478, 15.743], [-5.317, 1.834, 16.82], [-9.604, 1.817, 16.827], [-1.054, 1.814, 16.833], [-5.296, 4.607, 16.786], [-9.596, 4.597, 16.81], [-1.056, 4.623, 16.799], [-3.167, 3.24, 17.901], [-7.451, 3.22, 17.75], [-11.719, 3.222, 17.915], [-5.284, 0.442, 19.145], [-9.616, 0.448, 19.159], [-1.064, 0.432, 19.178], [-7.451, 1.848, 20.061], [-11.733, 1.828, 20.251], [-3.16, 1.826, 20.218], [-7.44, 4.577, 20.056], [-11.721, 4.602, 20.265], [-3.176, 4.607, 20.263], [-5.33, 3.193, 21.122], [-9.555, 3.204, 21.136], [-1.078, 3.213, 21.327], [-7.449, 0.448, 22.326], [-11.866, 0.48, 22.632], [-3.037, 0.501, 22.623]]}}, {"contact_face": "(0001)", "contact_strains_percent": [5.7, 5.7], "area_angstrom2": 61.6, "formula": "Ga63Ir24N63Sn31", "electron_barrier_eV": 0.73, "hole_barrier_eV": 2.43, "interface_energy_J_per_m2": 1.26, "rough_electron_barrier_at_the_opposite_face_eV": 0.77, "k_mesh": [4, 4, 1], "largest_force_eV_per_angstrom": 0.115, "relaxation_settled": true, "thickest_mixed_layer_angstrom": 0.0, "contact_atoms": 55, "contact_atoms_over_3.6_angstrom_from_the_semiconductors": 43, "structure_from_the_learned_potential": {"lattice_angstrom": [[-1.594, 8.284, 0.0], [-6.377, -5.523, 0.0], [3.183, -1.855, 42.493]], "species": ["Sn", "Sn", "Sn", "Sn", "Ir", "Ir", "Ir", "Sn", "Sn", "Sn", "Ir", "Sn", "Sn", "Sn", "N", "N", "N", "N", "N", "N", "N", "Ga", "Ga", "Ga", "Ga", "Ga", "Ga", "Ga", "N", "N", "N", "N", "N", "N", "N", "Ga", "Ga", "Ga", "Ga", "Ga", "Ga", "Ga", "N", "N", "N", "N", "N", "N", "N", "Ga", "Ga", "Ga", "Ga", "Ga", "Ga", "Ga", "N", "N", "N", "N", "N", "N", "N", "Ga", "Ga", "Ga", "Ga", "Ga", "Ga", "Ga", "N", "N", "N", "N", "N", "N", "N", "Ga", "Ga", "Ga", "Ga", "Ga", "Ga", "Ga", "N", "N", "N", "N", "N", "N", "N", "Ga", "Ga", "Ga", "Ga", "Ga", "Ga", "Ga", "N", "N", "N", "N", "N", "N", "N", "Ga", "Ga", "Ga", "Ga", "Ga", "Ga", "Ga", "Ga", "N", "N", "N", "N", "N", "N", "N", "Ga", "Ga", "Ga", "Ga", "Ga", "Ga", "N", "N", "N", "N", "N", "N", "Ga", "Ga", "Ga", "Ga", "N", "Ga", "Ga", "Ga", "Sn", "Sn", "Sn", "Sn", "Sn", "Ir", "Ir", "Ir", "Ir", "Sn", "Sn", "Sn", "Sn", "Ir", "Ir", "Ir", "Ir", "Sn", "Sn", "Sn", "Sn", "Ir", "Ir", "Ir", "Ir", "Sn", "Sn", "Sn", "Sn", "Ir", "Ir", "Ir", "Ir", "Sn", "Sn", "Sn", "Sn", "Ir", "Ir", "Ir", "Ir"], "cartesian_positions_angstrom": [[-1.576, 3.689, -15.898], [-0.787, -0.447, -15.901], [-3.978, -3.221, -15.9], [-4.771, 0.925, -15.762], [-6.38, 2.791, -14.284], [-5.59, -1.398, -14.283], [-2.363, 1.382, -14.283], [-6.802, 0.447, -12.91], [-4.177, 2.91, -12.907], [-3.356, -0.588, -12.909], [-3.185, 5.521, -12.822], [-0.535, 0.01, -12.776], [-1.309, 3.224, -12.77], [-4.51, -3.231, -12.774], [-3.232, -0.054, -10.744], [-6.397, 0.069, -10.744], [-4.707, 2.75, -10.743], [-3.184, 5.523, -10.701], [-0.068, 0.026, -10.661], [-1.532, 2.811, -10.657], [-4.765, -2.837, -10.661], [-6.356, 1.89, -10.093], [-4.829, -0.93, -10.094], [-3.151, 1.803, -10.092], [-1.639, -0.95, -10.019], [-1.592, 4.662, -10.017], [-4.726, 4.576, -10.017], [-6.372, -3.681, -9.996], [-4.797, -0.925, -8.138], [-6.37, 1.858, -8.138], [-3.174, 1.83, -8.137], [-1.602, -0.926, -8.086], [-1.592, 4.614, -8.085], [-4.77, 4.597, -8.085], [-6.374, -3.681, -8.073], [-6.371, 0.015, -7.464], [-3.2, -0.003, -7.465], [-4.77, 2.752, -7.464], [-4.776, -2.758, -7.454], [-1.592, 8.28, -7.454], [-1.596, 2.765, -7.454], [-3.186, 5.524, -7.429], [-4.779, -2.759, -5.51], [-6.373, 0.004, -5.519], [-3.192, 0.001, -5.519], [-4.78, 2.757, -5.518], [0.002, -0.003, -5.511], [-1.596, 2.762, -5.51], [-3.187, 5.523, -5.495], [-6.375, -3.681, -4.868], [-1.589, 4.603, -4.864], [-4.782, -0.919, -4.865], [-6.374, 1.842, -4.865], [-1.595, -0.917, -4.864], [-3.188, 1.84, -4.865], [-4.782, 4.599, -4.864], [-6.377, -3.682, -2.917], [-1.594, 4.602, -2.917], [-4.783, -0.92, -2.917], [-6.377, 1.841, -2.917], [-1.594, -0.92, -2.917], [-3.188, 1.841, -2.917], [-4.783, 4.602, -2.917], [-4.783, -2.761, -2.277], [-6.377, 0.0, -2.277], [-3.188, 0.0, -2.277], [-4.783, 2.761, -2.277], [0.0, 0.0, -2.277], [-1.594, 2.761, -2.277], [-3.188, 5.522, -2.277], [-4.783, -2.761, -0.32], [-6.377, 0.0, -0.32], [-3.188, 0.0, -0.32], [-4.783, 2.761, -0.32], [0.0, 0.0, -0.32], [-1.594, 2.761, -0.32], [-3.188, 5.522, -0.32], [-6.377, -3.682, 0.32], [-1.594, 4.602, 0.32], [-4.783, -0.92, 0.32], [-6.377, 1.841, 0.32], [-1.594, -0.92, 0.32], [-3.188, 1.841, 0.32], [-4.783, 4.602, 0.32], [-6.377, -3.682, 2.277], [-1.594, 4.602, 2.277], [-4.783, -0.92, 2.277], [-6.377, 1.841, 2.277], [-1.594, -0.92, 2.277], [-3.188, 1.841, 2.277], [-4.783, 4.602, 2.277], [-4.783, -2.761, 2.917], [-6.377, 0.0, 2.917], [-3.188, 0.0, 2.917], [-4.783, 2.761, 2.917], [0.0, 0.0, 2.917], [-1.594, 2.761, 2.917], [-3.188, 5.522, 2.917], [-4.785, -2.763, 4.88], [-6.377, -0.001, 4.88], [-3.191, 0.001, 4.886], [-4.784, 2.76, 4.88], [0.001, 0.001, 4.886], [-1.596, 2.762, 4.88], [-3.189, 5.519, 4.886], [-6.379, -3.678, 5.501], [-1.59, 4.601, 5.501], [-4.786, -0.924, 5.5], [-6.374, 1.837, 5.498], [-1.595, -0.92, 5.498], [-3.189, 1.846, 5.497], [-4.788, 4.6, 5.497], [-4.784, 2.761, 8.091], [-4.789, -0.931, 7.473], [-1.596, -0.921, 7.476], [-1.586, 4.602, 7.474], [-6.385, -3.673, 7.474], [-3.193, 1.852, 7.47], [-6.366, 1.836, 7.47], [-4.795, 4.592, 7.471], [-3.204, 0.01, 8.058], [0.014, 0.006, 8.057], [-3.193, 5.506, 8.057], [-1.601, 2.766, 8.098], [-6.373, 0.0, 8.098], [-4.787, -2.766, 8.098], [-3.212, 0.028, 10.024], [0.03, 0.0, 10.022], [-3.208, 5.491, 10.023], [-1.62, 2.768, 10.081], [-6.364, 0.014, 10.081], [-4.784, -2.783, 10.082], [-3.186, 1.823, 10.708], [-4.776, 4.616, 10.701], [-6.4, 1.843, 10.704], [-1.6, -0.92, 10.523], [-4.787, 2.76, 10.118], [-6.395, -3.692, 10.739], [-4.774, -0.926, 10.743], [-1.601, 4.617, 10.741], [-1.582, -0.926, 13.042], [-4.419, -1.231, 13.364], [-0.434, 1.682, 13.36], [-1.493, 5.059, 13.362], [-4.776, 2.757, 13.454], [-4.113, 5.195, 14.387], [-2.995, 0.962, 14.387], [-7.217, 2.114, 14.394], [-6.37, -1.85, 14.962], [-4.738, -3.788, 15.988], [-2.488, 3.237, 15.982], [-5.498, 0.534, 15.99], [-1.586, -0.925, 16.099], [-3.995, 5.053, 17.214], [-7.153, 2.277, 17.216], [-3.168, 0.936, 17.216], [-6.359, -1.841, 17.485], [-1.604, 5.516, 18.699], [-4.775, 2.754, 18.678], [-0.778, 1.359, 18.698], [-3.964, -1.37, 18.701], [-3.986, 5.054, 19.96], [-7.162, 2.284, 19.961], [-3.174, 0.92, 19.962], [-6.37, -1.852, 20.144], [-1.586, -0.927, 21.352], [-4.78, -3.688, 21.38], [-2.379, 3.22, 21.381], [-5.57, 0.448, 21.38], [-3.981, 5.046, 22.707], [-7.155, 2.298, 22.708], [-3.187, 0.925, 22.706], [-6.366, -1.842, 22.917], [-1.624, 5.561, 24.028], [-4.776, 2.755, 24.058], [-0.809, 1.325, 24.026], [-3.921, -1.376, 24.025], [-3.966, 5.079, 25.462], [-7.194, 2.292, 25.463], [-3.167, 0.888, 25.462], [-6.37, -1.851, 25.549]]}, "structure_relaxed_in_r2scan": {"lattice_angstrom": [[-1.594, 8.284, 0.0], [-6.377, -5.523, 0.0], [3.181, -1.88, 42.219]], "species": ["Sn", "Sn", "Sn", "Sn", "Ir", "Ir", "Ir", "Sn", "Sn", "Sn", "Ir", "Sn", "Sn", "Sn", "N", "N", "N", "N", "N", "N", "N", "Ga", "Ga", "Ga", "Ga", "Ga", "Ga", "Ga", "N", "N", "N", "N", "N", "N", "N", "Ga", "Ga", "Ga", "Ga", "Ga", "Ga", "Ga", "N", "N", "N", "N", "N", "N", "N", "Ga", "Ga", "Ga", "Ga", "Ga", "Ga", "Ga", "N", "N", "N", "N", "N", "N", "N", "Ga", "Ga", "Ga", "Ga", "Ga", "Ga", "Ga", "N", "N", "N", "N", "N", "N", "N", "Ga", "Ga", "Ga", "Ga", "Ga", "Ga", "Ga", "N", "N", "N", "N", "N", "N", "N", "Ga", "Ga", "Ga", "Ga", "Ga", "Ga", "Ga", "N", "N", "N", "N", "N", "N", "N", "Ga", "Ga", "Ga", "Ga", "Ga", "Ga", "Ga", "Ga", "N", "N", "N", "N", "N", "N", "N", "Ga", "Ga", "Ga", "Ga", "Ga", "Ga", "N", "N", "N", "N", "N", "N", "Ga", "Ga", "Ga", "Ga", "N", "Ga", "Ga", "Ga", "Sn", "Sn", "Sn", "Sn", "Sn", "Ir", "Ir", "Ir", "Ir", "Sn", "Sn", "Sn", "Sn", "Ir", "Ir", "Ir", "Ir", "Sn", "Sn", "Sn", "Sn", "Ir", "Ir", "Ir", "Ir", "Sn", "Sn", "Sn", "Sn", "Ir", "Ir", "Ir", "Ir", "Sn", "Sn", "Sn", "Sn", "Ir", "Ir", "Ir", "Ir"], "cartesian_positions_angstrom": [[-1.561, 3.704, -15.846], [-0.791, -0.427, -15.864], [-4.001, -3.201, -15.845], [-4.788, 0.92, -15.674], [-6.37, 2.77, -14.232], [-5.59, -1.38, -14.217], [-2.393, 1.376, -14.238], [-6.795, 0.46, -12.894], [-4.178, 2.896, -12.899], [-3.375, -0.589, -12.894], [-3.19, 5.52, -12.819], [-0.554, 0.001, -12.791], [-1.317, 3.235, -12.784], [-4.512, -3.24, -12.782], [-3.231, -0.054, -10.721], [-6.403, 0.064, -10.72], [-4.715, 2.749, -10.72], [-3.189, 5.521, -10.689], [-0.072, 0.02, -10.659], [-1.539, 2.814, -10.658], [-4.763, -2.835, -10.656], [-6.363, 1.89, -10.095], [-4.832, -0.932, -10.096], [-3.154, 1.804, -10.096], [-1.641, -0.953, -10.026], [-1.599, 4.66, -10.025], [-4.73, 4.575, -10.025], [-6.376, -3.683, -10.012], [-4.8, -0.928, -8.125], [-6.375, 1.859, -8.124], [-3.173, 1.829, -8.125], [-1.604, -0.928, -8.078], [-1.596, 4.613, -8.076], [-4.772, 4.597, -8.076], [-6.377, -3.682, -8.072], [-6.374, 0.014, -7.471], [-3.202, -0.006, -7.472], [-4.772, 2.751, -7.471], [-4.78, -2.761, -7.46], [-1.596, 8.28, -7.459], [-1.596, 2.763, -7.459], [-3.188, 5.522, -7.435], [-4.781, -2.76, -5.506], [-6.374, 0.004, -5.514], [-3.193, -0.001, -5.514], [-4.78, 2.757, -5.514], [0.0, -0.003, -5.505], [-1.596, 2.762, -5.505], [-3.188, 5.522, -5.491], [-6.377, -3.682, -4.872], [-1.59, 4.603, -4.869], [-4.784, -0.92, -4.87], [-6.375, 1.841, -4.87], [-1.597, -0.918, -4.869], [-3.189, 1.839, -4.87], [-4.784, 4.598, -4.869], [-6.377, -3.682, -2.917], [-1.594, 4.602, -2.917], [-4.783, -0.92, -2.917], [-6.377, 1.841, -2.917], [-1.594, -0.92, -2.917], [-3.188, 1.841, -2.917], [-4.783, 4.602, -2.917], [-4.783, -2.761, -2.277], [-6.377, 0.0, -2.277], [-3.188, 0.0, -2.277], [-4.783, 2.761, -2.277], [0.0, 0.0, -2.277], [-1.594, 2.761, -2.277], [-3.188, 5.522, -2.277], [-4.783, -2.761, -0.32], [-6.377, 0.0, -0.32], [-3.188, 0.0, -0.32], [-4.783, 2.761, -0.32], [0.0, 0.0, -0.32], [-1.594, 2.761, -0.32], [-3.188, 5.522, -0.32], [-6.377, -3.682, 0.32], [-1.594, 4.602, 0.32], [-4.783, -0.92, 0.32], [-6.377, 1.841, 0.32], [-1.594, -0.92, 0.32], [-3.188, 1.841, 0.32], [-4.783, 4.602, 0.32], [-6.377, -3.682, 2.277], [-1.594, 4.602, 2.277], [-4.783, -0.92, 2.277], [-6.377, 1.841, 2.277], [-1.594, -0.92, 2.277], [-3.188, 1.841, 2.277], [-4.783, 4.602, 2.277], [-4.783, -2.761, 2.917], [-6.377, 0.0, 2.917], [-3.188, 0.0, 2.917], [-4.783, 2.761, 2.917], [0.0, 0.0, 2.917], [-1.594, 2.761, 2.917], [-3.188, 5.522, 2.917], [-4.782, -2.76, 4.87], [-6.374, 0.002, 4.87], [-3.188, 0.004, 4.875], [-4.781, 2.763, 4.867], [0.004, 0.002, 4.875], [-1.593, 2.764, 4.87], [-3.188, 5.523, 4.875], [-6.377, -3.676, 5.509], [-1.589, 4.604, 5.509], [-4.783, -0.921, 5.509], [-6.369, 1.841, 5.506], [-1.592, -0.918, 5.506], [-3.188, 1.849, 5.506], [-4.785, 4.6, 5.506], [-4.779, 2.767, 8.116], [-4.783, -0.926, 7.461], [-1.591, -0.916, 7.461], [-1.581, 4.608, 7.463], [-6.381, -3.67, 7.462], [-3.191, 1.859, 7.461], [-6.359, 1.843, 7.461], [-4.788, 4.596, 7.461], [-3.197, 0.015, 8.075], [0.018, 0.009, 8.075], [-3.188, 5.512, 8.075], [-1.596, 2.771, 8.116], [-6.366, 0.005, 8.115], [-4.782, -2.764, 8.115], [-3.201, 0.028, 10.013], [0.034, 0.007, 10.015], [-3.196, 5.502, 10.014], [-1.608, 2.777, 10.074], [-6.352, 0.015, 10.07], [-4.78, -2.779, 10.07], [-3.17, 1.823, 10.726], [-4.768, 4.636, 10.727], [-6.395, 1.843, 10.723], [-1.59, -0.915, 10.563], [-4.776, 2.771, 10.126], [-6.388, -3.686, 10.762], [-4.763, -0.927, 10.767], [-1.587, 4.627, 10.765], [-1.598, -0.918, 13.075], [-4.43, -1.27, 13.359], [-0.458, 1.696, 13.363], [-1.522, 5.05, 13.365], [-4.799, 2.738, 13.443], [-4.127, 5.162, 14.339], [-3.03, 0.969, 14.366], [-7.232, 2.134, 14.381], [-6.384, -1.835, 14.945], [-4.734, -3.768, 15.97], [-2.504, 3.246, 15.961], [-5.506, 0.537, 15.943], [-1.609, -0.976, 16.104], [-4.022, 5.011, 17.233], [-7.149, 2.262, 17.174], [-3.183, 0.921, 17.17], [-6.397, -1.908, 17.452], [-1.613, 5.489, 18.61], [-4.798, 2.701, 18.608], [-0.809, 1.309, 18.613], [-3.992, -1.408, 18.614], [-3.982, 5.064, 19.907], [-7.186, 2.28, 19.894], [-3.183, 0.891, 19.891], [-6.368, -1.832, 20.061], [-1.588, -0.906, 21.279], [-4.773, -3.684, 21.264], [-2.391, 3.22, 21.264], [-5.562, 0.487, 21.273], [-3.986, 5.045, 22.566], [-7.162, 2.291, 22.59], [-3.195, 0.917, 22.592], [-6.379, -1.866, 22.715], [-1.605, 5.501, 23.873], [-4.786, 2.738, 23.901], [-0.803, 1.348, 23.916], [-3.979, -1.414, 23.875], [-3.972, 5.072, 25.256], [-7.218, 2.275, 25.288], [-3.167, 0.865, 25.282], [-6.383, -1.868, 25.457]]}}], "notes_on_the_results": {"notes": ["the search could add or remove atoms at the chemical potentials given, as if from a reservoir, and the interface energy includes what that gained; had the two crystals been their only source, with pure elements left over, the same cells would give 1.63 J/m², or less if those elements reacted in turn"]}, "run_times": ["structure search with the learned potential PET-MAD, 2 runs (181 to 195 atoms): 955 to 1,039 s each on 16 vCPUs (AMD EPYC).", "r²SCAN relaxation in our DFT code, 2 runs (181 to 195 atoms): 263 to 427 s each on 16 vCPUs (AMD EPYC).", "r²SCAN single point in our DFT code (195 atoms): 1,414 s on 16 vCPUs (AMD EPYC).", "r²SCAN single point in our DFT code (181 atoms): 389 s on 16 vCPUs (AMD EPYC)."]}